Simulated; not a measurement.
{"formula": "Hf4CN3", "space_group": "R-3m", "property": "plasma frequency and Fermi velocity", "method": {"name": "r²SCAN", "program": "The DFT code and BoltzTraP2 26.3.1", "known_error": "In our tests on 28 metals, its plasma frequencies missed the measured ones by 13% in the median and were mostly too high, most of all in the magnets Fe and FeSn, at 1.7 and 2.6 times the measured."}, "notes": ["BoltzTraP2 interpolated the bands from 1456 irreducible k-points. The sums over the Fermi surface are at 300 K, without spin–orbit coupling. The plasma frequency is Drude's, unscreened. All electrons are taken to have one mean free path λ, which isn't calculated. Correlations that make electrons heavier are left out."], "caution": "The crystal's structure or ground state is in some doubt; see the notes after the results.", "structure": {"cell": {"a": 3.223, "c": 31.563}, "sites": [["Hf", "6c", 0, 0, 0.1258], ["Hf", "6c", 0, 0, 0.3743], ["C", "3a", 0, 0, 0], ["N", "3b", 0, 0, 0.5], ["N", "6c", 0, 0, 0.2484]], "relaxed_in": "r²SCAN", "starting_structure": "a calculated one from the Materials Project"}, "values": {"plasma_frequency_eV": 7.22, "rms_fermi_velocity_1e5_m_per_s": 9.56, "resistivity_times_mean_free_path_1e-16_ohm_m2": 9.53, "lowest_plasma_frequency_eV": 6.31, "highest_plasma_frequency_eV": 7.63, "resistivity_times_mean_free_path_along_best_axis_1e-16_ohm_m2": 8.68, "resistivity_times_mean_free_path_along_worst_axis_1e-16_ohm_m2": 11.9}, "ground_state": {"method": "r²SCAN", "program": "dft", "energy_above_hull_meV_per_atom": 23, "magnetic_order": "none"}, "notes_on_the_results": {"notes": ["The plasma frequency is 7.63 eV in the ab plane and 6.31 along c, with a root mean square of 7.22. On their own k-mesh, these sums have 0.26 states per eV and atom at the Fermi level.", "The resistivity times λ is 8.68 × 10⁻¹⁶ Ω m² in the ab plane and 11.9 along c, with a harmonic mean of 9.53.", "The remaining notes are on the crystal's structure and ground state.", "Another structure of this formula, one from Alexandria in space group Pm-3m, lies 10 meV per atom below the crystal."]}, "run_times": {"this_property": ["r²SCAN single point with band energies, 2 runs (8 atoms, 432 k-points): 10 s (bands at 88 k-points) and 21 s (bands at 198 k-points) on 4 vCPUs (AMD EPYC).", "r²SCAN single point with band energies, 5 runs (8 atoms, 432 k-points): from 9 s (bands at 320 k-points) to 29 s (bands at 1,456 k-points) on 16 vCPUs (AMD EPYC), summing to 69 s.", "BoltzTraP2, band interpolation and Boltzmann transport, 4 runs (8 atoms): from 9 s (4 bands, 88 irreducible k-points) to 18 s (5 bands, 1,456 irreducible k-points) on 4 vCPUs, summing to 47 s.", "Together these used 24 vCPU-minutes."]}}